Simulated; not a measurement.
{"formula": "BaCa12", "space_group": "I4/mmm", "property": "Bader charges", "method": {"name": "r²SCAN, with Bader's analysis of the density", "program": "our DFT code", "known_error": "In our tests on over 100 crystals, our DFT code's and VASP's mean charges of an element differed by 0.01 e in the median, and by about 0.3 e at most, in perchlorates, where our DFT code's match a calculation with all the electrons."}, "notes": ["A Bader charge is not an oxidation state: in a salt it's usually smaller, and in an alloy it also counts how the atoms share the space.", "Our own script averages the atoms' charges, and gives any maximum of the density on a bond between two like atoms of a non-metal or metalloid to those atoms.", "Electrons between the atoms, as in an electride, count as an atom's unless the density has a maximum there."], "caution": "Some of these results are doubtful; see the notes after them.", "structure": {"cell": {"a": 12.989, "c": 7.284}, "sites": [["Ba", "2a", 0, 0, 0], ["Ca", "8f", 0.25, 0.25, 0.25], ["Ca", "8i", 0.357, 0, 0], ["Ca", "8j", 0.2832, 0.5, 0]], "relaxed_in": "r²SCAN", "starting_structure": "a calculated one from the Alexandria database"}, "values": {"mean_charges_e": {"Ba": 1.1, "Ca": null}, "mean_basin_volumes_Å3": {"Ba": 43.0, "Ca": 39.0}, "electrons_outside_the_atoms_per_formula_unit": null}, "ground_state": {"method": "r²SCAN", "program": "our DFT code", "energy_above_hull_meV_per_atom": 70, "magnetic_order": "none"}, "notes_on_the_results": {"notes": ["The density has maxima away from the nuclei, whose 5.32 electrons per formula unit belong to no atom.", "Some are so faint that a small change of the density could remove them. Ca has +0.35 e with them and about −0.09 without, so its charge is not settled.", "The basins leave out 17% of the cell, where the density is under 0.001 electrons per bohr³ or belongs to no atom."]}, "run_times": {"this_property": ["Our DFT code, r²SCAN single point with Bader charges (13 atoms, 160 k-points): 2.9 min on 4 vCPUs (Intel Xeon)."]}}